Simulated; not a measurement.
{"formula": "ZnBeS2", "space_group": "R3m", "property": "lattice thermal conductivity", "of": {"temperature_K": 300}, "method": {"name": "the phonons' Boltzmann equation with three-phonon, four-phonon and isotope scattering, and wave-like tunnelling between branches, on forces from r²SCAN", "program": "The DFT code, phono3py 4.13 and FourPhonon 1.3, with our own scripts for the force constants", "known_error": "In our test of r²SCAN near 300 K on 44 crystals that are bonded in three dimensions, it lay typically 13% above single crystals' measured values and 50% above polycrystals', and one in ten was off by a factor of 2."}, "notes": ["Zn and Be are ordered here on sites with like surroundings, over which a real sample may mix them at random. The conductivity is the ordered model's. Scattering by disorder is left out, so the disordered alloy's may be several times lower, above all where it mixes unlike masses.", "The conductivity is a mean over directions, for the perfect lattice as it is at 0 K, whether or not that survives to this temperature.", "The force constants were fitted to the forces in 150 randomly displaced supercells, with Born charges found by perturbation theory with r²SCAN.", "The strongest bonds set the cubic forces' share, which says little of a loosely held atom.", "The carriers' medians are weighted by the heat that each mode carries, and that of the free path needn't be the product of the other two. These medians follow whichever modes still carry the heat, so more scattering can raise them.", "Branches are counted from the lowest at each wavevector.", "The phonons' mesh has 3,249 wavevectors, and a listed mode's share of the heat is that of all its equivalent wavevectors together. The modes nearest Γ also stand for the longer waves that the mesh misses, so their shares, and those of the lowest frequencies, depend on the mesh.", "The grains' walls are taken to scatter every phonon. The values by axis within one grain include tunnelling.", "An element's sites are numbered in the order in which the structure lists them.", "Wavevectors q are in the reciprocal axes of the conventional cell.", "The remaining notes are on the crystal's structure and ground state.", "The gap in r²SCAN is typically 20 to 30% too narrow, by our tests."], "values": {"conductivity_W_per_m_K": 26, "conductivity_by_axis_W_per_m_K": {"a": 28, "b": 28, "c": 22}, "isotopically_pure_conductivity_W_per_m_K": 28, "conductivity_in_100_nm_grains_W_per_m_K": 12, "conductivity_by_axis_within_one_100_nm_grain_W_per_m_K": {"a": 14, "b": 14, "c": 7.4}, "frequency_below_which_heat_is_carried_in_100_nm_grains_cm-1": {"50%": 111, "90%": 231}, "percent_of_heat_by_the_lowest_three_branches_in_100_nm_grains": 62, "lattice_thermal_diffusivity_mm2_per_s": 13, "isochoric_heat_capacity_MJ_per_m3_K": 2.02, "heat_carriers": {"median_free_path_nm": 110, "median_speed_km_per_s": 3.4, "median_lifetime_ps": 36, "percent_of_heat_capacity_that_carries_half_the_heat": 1.0}, "frequency_below_which_heat_is_carried_cm-1": {"50%": 68, "90%": 199}, "percent_of_heat_by_frequency_cm-1": {"0 to 25": 15, "25 to 50": 22, "50 to 75": 19, "75 to 100": 14, "100 to 125": 8, "125 to 150": 6, "150 to 175": 4, "175 to 200": 4, "200 to 225": 4, "225 to 250": 3, "over 250": 3}, "percent_of_heat_by_branch": {"1": 31, "2": 25, "3": 24, "4": 10, "5": 8, "6": 1, "7 to 12": 2}, "modes_that_carry_the_most_heat": [{"branch": 1, "at": "q = (1/19, 0, 0)", "equivalent_wavevectors": 6, "frequency_cm-1": 20, "speed_km_per_s": 3.7, "lifetime_ps": 700, "percent_of_heat": 7.2}, {"branch": 3, "at": "q = (1/19, 0, 0)", "equivalent_wavevectors": 6, "frequency_cm-1": 37, "speed_km_per_s": 6.6, "lifetime_ps": 120, "percent_of_heat": 3.9}, {"branch": 2, "at": "q = (1/19, 0, 0)", "equivalent_wavevectors": 6, "frequency_cm-1": 21, "speed_km_per_s": 3.8, "lifetime_ps": 320, "percent_of_heat": 3.4}, {"branch": 1, "at": "q = (0, 1/19, 1/3)", "equivalent_wavevectors": 6, "frequency_cm-1": 25, "speed_km_per_s": 2.9, "lifetime_ps": 440, "percent_of_heat": 2.6}, {"branch": 3, "at": "q = (1/19, 0, 1/3)", "equivalent_wavevectors": 6, "frequency_cm-1": 53, "speed_km_per_s": 6.3, "lifetime_ps": 85, "percent_of_heat": 2.5}, {"branch": 1, "at": "q = (0, 0, 1/3)", "equivalent_wavevectors": 2, "frequency_cm-1": 21, "speed_km_per_s": 3.3, "lifetime_ps": 580, "percent_of_heat": 2.0}, {"branch": 2, "at": "q = (0, 0, 1/3)", "equivalent_wavevectors": 2, "frequency_cm-1": 21, "speed_km_per_s": 3.3, "lifetime_ps": 580, "percent_of_heat": 2.0}, {"branch": 1, "at": "q = (1/19, 0, 1/3)", "equivalent_wavevectors": 6, "frequency_cm-1": 32, "speed_km_per_s": 3.9, "lifetime_ps": 180, "percent_of_heat": 2.0}], "heat_capacity_weighted_anharmonic_linewidth_percent_of_frequency": 0.77, "cubic_forces_at_classical_thermal_displacements_percent_of_harmonic": 17, "four_phonon_percent_of_heat_carrying_phonons_scattering": 7, "tunnelling_percent_of_conductivity": 0}, "structure": {"cell": {"a": 3.629, "c": 17.867}, "sites": [["Zn", "3a", 0, 0, 0], ["Be", "3a", 0, 0, 0.4994], ["S", "3a", 0, 0, 0.1297], ["S", "3a", 0, 0, 0.6162]], "relaxed_in": "r²SCAN", "starting_structure": "a calculated one from the Materials Project"}, "ground_state": {"method": "r²SCAN", "program": "dft", "energy_above_hull_meV_per_atom": 51, "magnetic_order": "none"}, "notes_on_the_results": {"notes": ["The conductivity would be 8% higher without four-phonon scattering, and 2% lower in the relaxation-time approximation.", "Our own correction for the longest sound waves, which phono3py's mesh samples poorly, gives 13% of the conductivity.", "By the fitted force constants, the lowest optical mode at Γ is 116 cm⁻¹, moving the atoms mostly perpendicular to c, with 60% of its kinetic energy on S (56% on S1), 26% on Zn and 14% on Be; and the lowest mode of the waves that double the cell, at q = (0, 0, 3/2), is 65 cm⁻¹, moving the atoms mostly perpendicular to c, with 69% of its kinetic energy on Zn and 30% on S (27% on S2). A mode can be low because its atoms are heavy, so these shares needn't show which atom is held most loosely.", "A separate calculation of its harmonic spectrum, by frozen waves, found no imaginary mode at its own wavevectors."]}, "run_times": {"this_property": ["Drawing of randomly displaced supercells: 1 s on 4 vCPUs (AMD EPYC).", "r²SCAN single point, 14 runs (32 atoms): from 4 s (18 k-points) to 14 s (36 k-points) on 16 vCPUs, summing to 2.0 min.", "r²SCAN single point, 140 runs: from 9 s (16 atoms, 3×3×3 k-mesh) to 25 s (32 atoms, 15 k-points) on 4 vCPUs (Intel Xeon), summing to 33 min.", "r²SCAN DFPT permittivity and Born charges with their ground state (4 atoms, 196 k-points, further k-points of its own for the field's response): 7 s on 16 vCPUs (Intel Xeon).", "phono3py and FourPhonon, phonon Boltzmann transport with three-phonon scattering and randomly sampled four-phonon processes, after a fit of force constants to given forces (4 atoms, 3,249 three-phonon q-points): 2.2 min on 16 vCPUs (Intel Xeon).", "Together these used 3.4 vCPU-hours."]}}